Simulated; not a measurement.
{"formula": "IrF4", "space_group": "P2_1/c", "property": "a calculation that gave no result", "of": {"calculation": "magnetocrystalline anisotropy", "settings": {"functional": "r2SCAN", "self-consistent": false}}, "method": {"name": "magnetocrystalline anisotropy, for the crystal as relaxed in r²SCAN+rVV10", "program": "dft"}, "notes": ["The remaining notes are on the crystal's structure and ground state.", "Without a U, the gap in r²SCAN+rVV10 of a compound with moments on an open d shell can be several times too narrow.", "The magnetic orders were compared without spin–orbit coupling, which is strong on Ir, and can change which is lowest.", "r²SCAN+rVV10 can choose the wrong magnetic order, or give one to a crystal that really has none."], "caution": "The crystal's structure or ground state is in some doubt; see the notes after the results.", "structure": {"cell": {"a": 5.265, "b": 4.879, "c": 5.326, "beta": 118.68}, "sites": [["Ir", "2a", 0, 0, 0], ["F", "4e", 0.1338, 0.1695, 0.3856], ["F", "4e", 0.3559, 0.6712, 0.5975]], "relaxed_in": "r²SCAN+rVV10", "starting_structure": "a calculated one from the Open Quantum Materials Database"}, "ground_state": {"method": "r²SCAN+rVV10", "program": "dft", "energy_above_hull_meV_per_atom": 32, "magnetic_order": "antiferromagnetic"}, "notes_on_the_results": {"notes": ["The anisotropy is not settled, since second variation couldn't be solved, and self-consistent runs alone aren't made for an order of so low a symmetry. The finest k-mesh has 64 points, with a smearing of 0.05 eV.", "The remaining notes are on the crystal's structure and ground state.", "Another structure of this formula, one from the Materials Project in space group Fdd2, lies 32 meV per atom below the crystal."]}, "run_times": {"this_calculation": ["r²SCAN single point with force-theorem magnetic anisotropy, stopped by an error (20 atoms, 64 k-points, spin-polarised): 32 s on 16 vCPUs (AMD EPYC).", "r²SCAN single point (20 atoms, 64 k-points, spin-polarised): 14 s on 16 vCPUs (AMD EPYC).", "pymatgen, Ewald sums of magnetic dipoles: 2 s on 4 vCPUs (Intel Xeon).", "Together these used 12 vCPU-minutes."]}}